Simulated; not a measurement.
{"formula": "CsYbCl3", "space_group": "Pm-3m", "property": "band gap", "method": {"name": "HSE06, without phonons or spin–orbit coupling, but for the values that name the coupling", "program": "dft", "known_error": "In our tests on two compounds of divalent ytterbium, HSE06's gap without spin–orbit coupling was 0.3 and 0.85 eV narrower than the measured one."}, "notes": ["The change that spin–orbit coupling makes to the gap is from HSE06 made self-consistent with it.", "HSE06 puts ytterbium's filled 4f levels too high, so a gap that starts from them is too narrow, and far too narrow with the coupling.", "The remaining notes are on the crystal's structure and ground state.", "r²SCAN binds trivalent Yb too weakly, by about 0.6 eV for each Yb atom beyond its usual error, and divalent YbCl₂ by 0.4, in our tests against measurement.", "r²SCAN puts ytterbium's filled 4f states too high, so the real gap may be much wider than r²SCAN's."], "values": {"band_gap_eV": 3.1, "gap_type": "direct", "valence_top_at": "Γ", "conduction_bottom_at": "Γ", "least_direct_gap_eV": 3.1, "band_gap_with_spin_orbit_eV": 2.46, "least_direct_gap_with_spin_orbit_eV": 2.46}, "structure": {"cell": {"a": 5.361}, "sites": [["Cs", "1a", 0, 0, 0], ["Yb", "1b", 0.5, 0.5, 0.5], ["Cl", "3c", 0, 0.5, 0.5]], "relaxed_in": "r²SCAN+rVV10", "starting_structure": "a calculated one from the Materials Project"}, "ground_state": {"method": "r²SCAN+rVV10", "program": "dft", "energy_above_hull_meV_per_atom": 0, "band_gap_eV": 1.02, "band_gap_with_spin_orbit_eV": 0.49, "magnetic_order": "none"}, "run_times": {"this_property": ["HSE06 single point with band energies (5 atoms, 5×5×5 k-mesh, bands at 3 k-points): 36 s on 16 vCPUs (AMD EPYC).", "HSE06 single point (5 atoms, 3×3×3 k-mesh): 6 s on 16 vCPUs (AMD EPYC).", "HSE06+SOC single point (5 atoms, 3×3×3 k-mesh): 28 s on 16 vCPUs (AMD EPYC).", "Together these used 19 vCPU-minutes."]}}